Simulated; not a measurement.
{"formula": "La10Sb3Te3", "space_group": "P-62m", "property": "optical response and colour of a metal", "method": {"name": "r²SCAN+rVV10", "program": "dft", "known_error": "In our tests on 21 metals, its reflectance near 633 nm missed the measured one by 4 percentage points in the median, but by 19 to 28 in copper, TiN and AuAl₂, and in an earlier test by 38 in VN."}, "notes": ["The spectrum is that of independent particles, without local fields or spin–orbit coupling. The free electrons' damping isn't calculated, but taken as 0.1 eV. The transitions between bands are smeared by 0.1 eV, and their lifetimes, which would smooth peaks and dips, are left out.", "A reflectance is a flat surface's at normal incidence, and the colour is that of its mirror reflection in daylight. They and ε are means over polarisations. The film is free-standing and has that mean ε, and the sunlight is AM1.5G. The sphere is far smaller than the wavelength, and a value for a range is a mean over photon energy. The dip is the lowest clear local minimum from 390 to 750 nm, and its place is only rough.", "r²SCAN+rVV10 misplaces the f levels of La, so the transitions from or to them are unreliable.", "The lowest plasmon is taken as the first energy at which ε₁ rises through zero with an ε₂ under 2, or under 5 if that zero is sharp. The strongest peak of energy loss can lie far higher. Over 8 eV ε₁ often grazes zero, so the plasmon can be many eV wide, and another zero could have counted. Its energy hasn't been tested against measurement."], "values": {"unscreened_plasma_energy_of_free_electrons_eV": 2.71, "least_unscreened_plasma_energy_over_polarisations_eV": 2.14, "polarisation_of_plasmon_and_onset": "along c", "lowest_plasmon_eV": 11.61, "interband_onset_eV": null, "reflectance_percent": {"450 nm": 32, "550 nm": 27, "633 nm": 43, "650 nm": 46}, "permittivity_at_633_nm": {"ε1": -1.5, "ε2": 8.3}, "dip_in_reflectance": {"wavelength_nm": 540, "reflectance_percent": 27}, "interband_ε2": {"0.5 eV": 40, "0.75 eV": 35, "1 eV": 31, "1.25 eV": 22, "1.5 eV": 16, "2 eV": 7.8, "3 eV": 9.1, "5 eV": 8.6}, "plasmonic_quality_−ε1/ε2_at_633_nm": 0.18, "colour_CIELAB": {"L*": 63, "a*": 14, "b*": 0, "C*": 14}, "sunlight_absorbed_by_an_opaque_piece_percent": 51, "daylight_through_a_10_nm_film_percent": 53, "width_of_hyperbolic_range_eV": 0.0, "absorption_of_a_small_sphere_in_water_um2_per_um3": {"400 to 700 nm": 20, "700 to 1350 nm": 8.4}, "mean_interband_ε2_from_800_to_2500_nm": 28}, "structure": {"cell": {"a": 9.535, "c": 6.56}, "sites": [["La", "3f", 0.257, 0, 0], ["La", "3g", 0.7426, 0, 0.5], ["La", "4h", "1/3", "2/3", 0.2478], ["Sb", "3f", 0.6167, 0, 0], ["Te", "3g", 0.3827, 0, 0.5]], "relaxed_in": "r²SCAN+rVV10", "starting_structure": "a calculated one from the Alexandria database"}, "ground_state": {"method": "r²SCAN+rVV10", "program": "dft", "energy_above_hull_meV_per_atom": 31, "magnetic_order": "none"}, "notes_on_the_results": {"notes": ["The free electrons' plasma energy is 2.71 eV (2.1 across c and 3.6 along c). The plasmon is given for light polarised along c, where the crystal conducts best. That polarisation's ε₁ first rises through zero at 2.13 eV, but with an ε₂ of 5.8 that is too damped to count as a plasmon. The lowest zero that is sharp, or has little loss, is the plasmon at 11.61 eV.", "Up to 8 eV, the mean ε₂ of the transitions between bands has local peaks of 9.7 at 3.7 eV and 10 at 5.3 eV. For light polarised along c, the ε₂ of the transitions between bands is already over 1 at 0.3 eV, the lowest energy that is looked at, so no onset is given. A clear window, in which it stays under 1 just above the plasmon, is looked for only where the plasmon lies under 5 eV.", "Between 0.5 and 5 eV, a small sphere of it in water absorbs with its most prominent peak at 2.12 eV, where its cross-section for each volume is 27 μm² per μm³ and ε is −0.18 + 5.9i. By 5 eV that cross-section has risen further, to 47. The sphere's plasmon needs ε₁ near −3.5 and a small ε₂.", "From 0.38 eV to 0.89 eV, ε₁ is negative for one polarisation and positive for another, and that is the widest of several such stretches. But to count as hyperbolic it has to be larger in size than ε₂ in both, and no such range is 0.05 eV wide. Within that stretch it comes nearest at 0.52 eV, where ε is 7.6 + 48i across c and −47 + 36i along c."]}, "run_times": {"this_property": ["r²SCAN+rVV10 single point with independent-particle optics (16 atoms, 175 k-points, 361 bands, k·p interpolation between the k-points): 1.8 min on 16 vCPUs (AMD EPYC)."]}}